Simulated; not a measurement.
{"formula": "C16H16BrNO5", "space_group": "P2_1", "property": "relaxed structure and formation energy", "method": {"name": "r²SCAN+rVV10", "program": "dft", "known_error": "On molecular and organic crystals with hydrogen in our tests, none with a Hubbard U, it put 14 formation energies 0.1 eV per atom below their measured enthalpies, and made volumes 5% too small, on average. Its competing phases and elements may have used any of our builds. Put on one zero, their energies agreed within 0.13 meV per atom in nine of ten, but about one magnetic run in fifty ended in another state."}, "notes": ["The hull is built from a list of measured and predicted phases of these elements, in the same method. Most of those were relaxed by a learned potential and then loosely by DFT, which in a few left the potential's cell as it was.", "The formation energy leaves out zero-point energy, which matters with so much hydrogen.", "The cohesive energy is relative to free atoms, and not to free molecules.", "An organic compound can lie far above the hull and still keep, since its bonds change only over high barriers.", "The groups are judged by their atoms' distances, and leave out bonds to metals.", "A label such as C1 counts that element's sites, in the structure's order.", "The formation energy is relative to graphite, H₂ molecules, O₂ molecules, N₂ molecules and solid Br₂.", "Our list of phases has no other structure of this formula, so none was compared.", "In a crystal of molecules, the gap in r²SCAN+rVV10 was typically 35 to 45% narrower than by G₀W₀ in our tests."], "structure": {"cell": {"a": 7.706, "b": 7.866, "c": 12.375, "beta": 100.45}, "sites": [["C", "2a", 0.0321, 0, 0.1271], ["C", "2a", 0.0503, 0.0818, 0.2276], ["C", "2a", 0.1305, 0.5166, 0.216], ["C", "2a", 0.1771, 0.9507, 0.0829], ["C", "2a", 0.2191, 0.1141, 0.2855], ["C", "2a", 0.2562, 0.6482, 0.507], ["C", "2a", 0.2597, 0.6334, 0.3835], ["C", "2a", 0.2669, 0.0415, 0.6693], ["C", "2a", 0.3051, 0.8753, 0.6302], ["C", "2a", 0.3445, 0.9841, 0.1423], ["C", "2a", 0.3415, 0.0502, 0.79], ["C", "2a", 0.3681, 0.065, 0.2442], ["C", "2a", 0.3895, 0.7772, 0.7128], ["C", "2a", 0.4063, 0.8677, 0.8207], ["C", "2a", 0.4248, 0.5685, 0.5705], ["C", "2a", 0.446, 0.5995, 0.6947], ["H", "2a", 0.0285, 0.4241, 0.1863], ["H", "2a", 0.0638, 0.619, 0.7382], ["H", "2a", 0.0986, 0.6415, 0.1796], ["H", "2a", -0.0026, 0.6066, 0.4879], ["H", "2a", 0.1599, 0.8845, 0.0049], ["H", "2a", 0.1176, 0.3878, 0.612], ["H", "2a", 0.2566, 0.4738, 0.1985], ["H", "2a", 0.2312, 0.1776, 0.3643], ["H", "2a", 0.2438, 0.0967, 0.8367], ["H", "2a", 0.3248, 0.8045, 0.8729], ["H", "2a", 0.3594, 0.5111, 0.7286], ["H", "2a", 0.4247, 0.4322, 0.5538], ["H", "2a", 0.4592, 0.9437, 0.1095], ["H", "2a", 0.4502, 0.1418, 0.8026], ["H", "2a", 0.4588, 0.3638, 0.1327], ["H", "2a", 0.4659, 0.1243, 0.4623], ["O", "2a", 0.1102, 0.5755, 0.5391], ["O", "2a", 0.1387, 0.526, 0.3329], ["O", "2a", 0.151, 0.2987, 0.6676], ["O", "2a", 0.2541, 0.8306, 0.5237], ["O", "2a", 0.3656, 0.708, 0.3403], ["N", "2a", 0.1815, 0.1555, 0.6072], ["Br", "2a", 0.1982, 0.4496, 0.9518]], "relaxed_in": "r²SCAN+rVV10", "before_relaxation": {"source": "a measured one from the Crystallography Open Database", "space_group": "P2_1", "cell": {"a": 7.907, "b": 8.093, "c": 12.534, "beta": 101.4}, "sites": [["C", "2a", 0.0391, 0, 0.1275], ["C", "2a", 0.0583, 0.0755, 0.2261], ["C", "2a", 0.1226, 0.528, 0.2199], ["C", "2a", 0.1798, 0.9555, 0.0819], ["C", "2a", 0.2228, 0.1082, 0.2822], ["C", "2a", 0.2594, 0.6442, 0.5088], ["C", "2a", 0.2605, 0.6355, 0.3885], ["C", "2a", 0.2712, 0.0314, 0.6686], ["C", "2a", 0.3073, 0.8684, 0.6329], ["C", "2a", 0.3422, 0.9921, 0.1427], ["C", "2a", 0.3545, 0.0455, 0.7867], ["C", "2a", 0.3668, 0.0675, 0.2429], ["C", "2a", 0.3947, 0.7769, 0.7129], ["C", "2a", 0.4217, 0.8705, 0.819], ["C", "2a", 0.426, 0.5739, 0.5722], ["C", "2a", 0.45, 0.6016, 0.697], ["H", "2a", 0.0243, 0.462, 0.1886], ["H", "2a", 0.0374, 0.6044, 0.745], ["H", "2a", 0.1072, 0.6384, 0.1917], ["H", "2a", 0.12, 0.5857, 0.6042], ["H", "2a", 0.1656, 0.9041, 0.0144], ["H", "2a", 0.1792, 0.3671, 0.6302], ["H", "2a", 0.2247, 0.4809, 0.2017], ["H", "2a", 0.2365, 0.16, 0.3496], ["H", "2a", 0.2713, 0.08, 0.8296], ["H", "2a", 0.3571, 0.8203, 0.8687], ["H", "2a", 0.372, 0.5267, 0.7254], ["H", "2a", 0.429, 0.4562, 0.558], ["H", "2a", 0.4386, 0.9642, 0.1143], ["H", "2a", 0.4486, 0.1245, 0.7968], ["H", "2a", 0.4571, 0.3731, 0.1468], ["H", "2a", 0.4782, 0.1245, 0.4534], ["O", "2a", 0.1189, 0.5664, 0.5399], ["O", "2a", 0.1401, 0.5317, 0.3372], ["O", "2a", 0.1673, 0.2852, 0.6666], ["O", "2a", 0.2472, 0.8206, 0.5272], ["O", "2a", 0.3598, 0.7061, 0.3462], ["N", "2a", 0.1868, 0.1388, 0.6052], ["Br", "2a", 0.1861, 0.4498, 0.9502]]}}, "values": {"formation_energy_eV_per_atom": -0.226, "energy_above_hull_meV_per_atom": 293, "cohesive_energy_eV_per_atom": 4.87, "band_gap_eV": 3.29, "gap_is_direct": false, "least_direct_gap_eV": 3.35, "density_g_per_cm3": 1.72, "volume_Å3_per_atom": 9.46, "magnetic_order": "none", "covalent_groups_of_non_metals_per_formula_unit": {"C16H16BrNO5": 1}, "dimensions_of_bonding": 0, "is_polar": true, "nearest_neighbours_Å": {"H–O": 0.98, "C–H": 1.08, "C–O": 1.21, "C–N": 1.28, "C–C": 1.35, "C–Br": 1.91}, "neighbours": {"C1": "2 C at 1.38 and 1.39 Å (122° apart) and 1 Br at 1.91 Å", "C2, C4, C5 and C10": "1 H at 1.08 Å and 2 C at 1.38 to 1.39 Å (C–C–C 118 to 121°)", "C3": "3 H at 1.09 Å and 1 O at 1.44 Å", "C6": "2 O at 1.38 and 1.45 Å and 2 C at 1.53 and 1.54 Å", "C7": "2 O at 1.21 and 1.33 Å (125° apart) and 1 C at 1.54 Å", "C8": "1 N at 1.28 Å and 2 C at 1.44 and 1.50 Å", "C9": "2 C at 1.35 and 1.44 Å and 1 O at 1.35 Å", "C11, C14 and C15": "2 H at 1.09 to 1.10 Å (105 to 107° apart) and 2 C at 1.50 to 1.54 Å (C–C–C 104 to 112°)", "C12 and C13": "3 C at 1.35 to 1.52 Å", "C16": "1 H at 1.10 Å and 3 C (1 at 1.49, 1 at 1.52 and 1 at 1.54 Å)", "H1, H2, H3, H5, H7, H8, H9, H10, H11, H12, H13, H14, H15 and H16": "1 C at 1.08 to 1.10 Å", "H4": "1 O at 1.01 Å, facing 1 N at 1.69 Å (O–H···N 175°)", "H6": "1 O at 0.98 Å, facing 1 O at 1.73 Å (O–H···O 163°)", "O1": "1 H at 1.01 Å and 1 C at 1.38 Å", "O2 and O4": "2 C at 1.33 to 1.45 Å (113 to 114° apart)", "O3": "1 H at 0.98 Å and 1 N at 1.39 Å", "O5": "1 C at 1.21 Å", "N": "1 C at 1.28 Å and 1 O at 1.39 Å (C–N–O 111°)", "Br": "1 C at 1.91 Å"}, "lowest_mixture_of_other_formulas": [{"formula": "C", "share_of_atoms": 0.397}, {"formula": "H2O", "space_group": "R-3", "share_of_atoms": 0.385, "formation_energy_eV_per_atom": -1.067, "structure_is_from": "the Materials Project"}, {"formula": "NH4Br", "space_group": "P-43m", "share_of_atoms": 0.154, "formation_energy_eV_per_atom": -0.6, "structure_is_from": "the Materials Project"}, {"formula": "CH4", "space_group": "I-43m", "share_of_atoms": 0.064, "formation_energy_eV_per_atom": -0.258, "structure_is_from": "the Materials Project"}], "energy_above_that_mixture_meV_per_atom": 293}, "measured": ["The calculation began from the structure of COD 7153038 (Liu et al., Organic & biomolecular chemistry, 2013, doi:10.1039/c3ob41001c)."], "notes_on_the_results": {"notes": ["DFT reaches this structure both by itself and after a learned potential has taken the relaxation's first steps. No distortion of lower symmetry was looked for, except any that an order of spins or orbitals brings, so the crystal may be unstable against one.", "Its volume ends 6% smaller than in the measured structure from which it began. The calculation leaves out thermal and zero-point expansion.", "The strongest bonds, judged by their lengths, form separate C₁₆H₁₆O₅NBr groups, and the shortest contact between those is H–N at 1.69 Å. Between atoms other than H it is O–O at 2.68 Å.", "No moments survive from a start with parallel spins.", "The band gap is indirect, from the zone-boundary point k = (0, 0.5, 0.5) to the zone-boundary point k = (0, 0, 0.5). The least direct gap lies at the zone-boundary point k = (0.5, 0.5, −0.5). Here k is in the reciprocal axes of the conventional cell."]}, "run_times": {"relaxation_and_ground_state": ["The learned potential PET-MAD, first guess at the structure, which DFT may not use (78 atoms): 61 s on 4 vCPUs (AMD EPYC).", "r²SCAN+rVV10 single point, 2 runs (78 atoms, 12 k-points, spin-polarised): 15 to 19 s each on 16 vCPUs (AMD EPYC).", "r²SCAN+rVV10 relaxation, 3 runs (78 atoms): from 30 s (60 k-points, 2 steps) to 49 s (12 k-points, 15 steps) on 16 vCPUs (AMD EPYC), summing to 1.9 min.", "r²SCAN+rVV10 single point with band energies, 3 runs (78 atoms, 12 k-points): from 16 s (bands at 10 k-points) to 33 s (bands at 43 k-points) on 16 vCPUs (AMD EPYC), summing to 75 s.", "Together these used 63 vCPU-minutes."]}}